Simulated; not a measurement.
{"reaction": "[Pb(CH₂N₅)(H₂O)₄]⁺ + CH₂N₅⁻ ⇌ [Pb(CH₂N₅)₂(H₂O)₃] + H₂O", "what": "Binding of CH₂N₅⁻, to give Pb(II) with 2 × 5-aminotetrazolate, at a net charge of 0", "ligand": {"name": "5-aminotetrazolate", "as_a_neutral_molecule": "CH₃N₅", "SMILES_without_its_movable_protons,_and_with_its_donors_numbered": "Nc1[n-:1][n:2][n:3][n:4]1"}, "about": "An equilibrium in water at 25 °C and infinite dilution, of the sort that decides what wet etches, cleans and polishes dissolve and keep in solution. A complex here has one central atom, and is given in its lowest form found, with whatever number of bound waters that has. Ions and ligands are crossed to fill series, so many of these species would really precipitate, polymerise or react further, or form too slowly to be seen, and none of that is considered.", "series": ["Binding of CH₂N₅⁻, to give M(II) with 2 × 5-aminotetrazolate, at a net charge of 0", "Binding of L, with a charge of −1, to give Pb(II) with 2 × L, at a net charge of 0", "Binding of CH₂N₅⁻, to give Pb(II) with n × 5-aminotetrazolate, at a net charge of +2 − n"], "method": {"solvent": "There are two models of the water, both inside a continuum. The fuller one gives each solute 12 explicit outer waters, beyond any that are bound to its centre. The other has no outer waters. The continuum has no hydrogen bonds, and hydrates small or highly charged ions too weakly, so without outer waters a reaction that neutralises charge is often too favourable by many powers of ten.", "structures": "The learned potential OrbMol-v2, with a cheap continuum and corrections from DFT, searched the number of bound waters, the donors, the protons' places, the shape and the conformation. The lowest forms were then relaxed in B3LYP-D4 by PySCF, in C-PCM water with SMD's radii, with def2-SVP on H to F, def2-TZVP on heavier atoms (less the main groups' f functions), and diffuse functions on N, chalcogens and halogens. They were ranked by their free energy in ωB97M-V, the main method, less 8 kJ/mol for each bound water, which is our estimate of its gain from outer waters. The lowest was given outer waters, as were any close second and any likely form with one or two more bound waters, which may last only among outer ones. The lowest of those was then taken, by that method and the potential's vibrations, or by DFT's own where those were in doubt. It's used in every method. The model with no outer waters uses the form from which that cluster was begun, which needn't be its own lowest. Except under its clusters, a species is described below as it is with no outer waters.", "outer_waters": "The learned potential searched about 250 arrangements of the outer waters on that form, and B3LYP-D4 relaxed the whole of the likeliest cluster in which the solute keeps its protons and ligands. Its vibrations are from one-sided differences of DFT's forces, less the potential's estimate of their anharmonic error. A solute X has the chemical potential of X(H₂O)₁₂, less that of (H₂O)₁₂ at a twelfth of the liquid's concentration. One minimum so stands for the liquid's many arrangements. Bound waters may come off as it relaxes, which leaves more than 12 outer ones, and those further ones are subtracted at water's own chemical potential. The solute's conformation isn't searched again among the waters, so it may keep an inner hydrogen bond that they would really open. A free ligand, or an ion with only water's ligands, usually has the mean of two or three independent searches. Any CCSD(T) value with outer waters is ωB97M-V's, plus what CCSD(T) changes in the reaction without them, in which each proton is for this counted as H₃O⁺ less H₂O. There is none if a species has another form among the waters.", "free_energies": "All methods share the terms for nuclear motion: a rigid rotor with B3LYP-D4's unscaled harmonic vibrations, from differences of its forces, with Grimme's free-rotor entropy for modes under about 100 cm⁻¹. Small imaginary wavenumbers, which waters' nearly free turns often give, count as real. The terms include the spin's multiplicity and the symmetry number, which for a complex and its clusters is that of its donors on the nearest ideal polyhedron, halved if it's chiral and its ligand isn't. A linear complex has the whole molecule's, if that is larger. Other forms, conformers and orbital degeneracy aren't counted. Solutes are at 1 mol/L, and water is the pure liquid.", "energies": "Final energies are single points by PySCF, in the def2-TZVPD basis with density fitting, in SMD's continuum of water at 25 °C, with SMD18's radii for Br and I and at least 2 Å for each metal. Elements past Kr have def2's scalar-relativistic core potentials, and there is no other relativity, no spin–orbit coupling and no counterpoise correction. The second continuum is C-PCM, with 1.2 times the van der Waals radii (1.32 Å for H, and at least 2.4 Å for metals) and no surface tensions. The values in a vacuum are on the same structures. There most ions with two or more negative charges don't bind their last electrons, which only the basis holds in.", "water": "With outer waters, a water molecule's chemical potential is the step from (H₂O)₁₂ to (H₂O)₁₃, by the means of about 16 searches of each. Without them, it's that of one molecule in the continuum, at 55.34 mol/L.", "properties": "Charges, spins and Wiberg's bond orders are of ωB97M-V's orbitals in SMD, in intrinsic atomic orbitals that are built on the free atoms' Hartree–Fock orbitals. The frontier levels are that calculation's too, where the lowest empty one is often a diffuse state, and the dipole is about the centre of mass.", "tests": "Of 464 species that were searched again with twice the starts, 13 came out over 14 kJ/mol lower with outer waters, which is 2.5 powers of ten in a constant, and 13 as much higher. The largest fall was 25 kJ/mol. Of 925 searches of outer waters on ions that had several, 1 ended over 25 kJ/mol above their middle one, or the lower of two. Such a stray is left out, but wouldn't be noticed in a complex with a ligand, which nearly always has only one. In 189 reactions with no outer waters, ωB97M-V/def2-QZVPPD was 2.9 kJ/mol from the main method on average (4.2% of their free energies' mean size). In 189 reactions with no outer waters, ωB97M-V by Psi4 was 0.9 kJ/mol from the main method on average (1.3% of their free energies' mean size).", "runs": "The runs below include those on rival forms, whose warnings needn't apply to the forms that are used."}, "free_energy's_parts_kJ_per_mol": {"ωB97M-V energy in a vacuum": -439.3, "ωB97M-V SMD solvation": 392.1, "B3LYP-D4 nuclear motion, with spin and symmetry": 40.5, "total with no outer waters": -6.8, "ωB97M-V change to the model with outer waters": -1.7, "total with 12 outer waters": -8.5}, "species": [{"species": "[Pb(CH₂N₅)(H₂O)₄]⁺", "spin": "singlet", "coordination_number": 5, "shape": "irregular, and nearest to square pyramidal", "bonds_to_the_centre": [{"donor": "ring N (like atom 2) of CH₂N₅", "B3LYP-D4_lengths_Å": [2.467], "ωB97M-V_bond_orders": [0.38]}, {"donor": "H₂O", "B3LYP-D4_lengths_Å": [2.608, 2.609, 2.622, 2.631], "ωB97M-V_bond_orders": [0.21, 0.22, 0.2, 0.21]}], "ωB97M-V_charges_e": {"Pb": 1.3, "CH₂N₅": -0.63, "H₂O, on average": 0.08}, "most_positive_proton": {"on": "O", "ωB97M-V_charge_e": 0.426, "B3LYP-D4_bond_length_Å": 0.971}, "ωB97M-V_levels_eV": {"highest filled": -8.829, "lowest empty": 0.601}, "ωB97M-V_dipole_D": 10.59, "ωB97M-V_SMD_solvation_energy_kJ_per_mol": -366.7, "B3LYP-D4_zero_point_energy_kJ_per_mol": 389.2, "symmetry_number": 4, "searched": {"relaxations by the learned potential": 660, "constitutions ranked by DFT": 96, "forms that DFT began to relax": 15}, "other_forms": [{"form": "[Pb(CH₂N₅)(H₂O)₃]⁺", "spin": "singlet", "shape": "seesaw", "donors": {"ring N (like atom 1) of CH₂N₅": 1, "H₂O": 3}}, {"form": "[Pb(CH₃N₅)(OH)(H₂O)]⁺", "spin": "singlet", "shape": "trigonal pyramidal", "donors": {"ring N (like atom 1) of CH₃N₅": 1, "H₂O": 1, "OH": 1}, "the_ligands'_movable_protons_are_on": {"ring N (like atom 1)": 1}}], "forms_compared_with_outer_waters": {"about": "Each is from its own search, and as DFT left it. Their free energies are by ωB97M-V and the learned potential's vibrations, and are unsure by about 10 kJ/mol. ", "forms": [{"form": "[Pb(CH₂N₅)(H₂O)₄]⁺", "spin": "singlet", "shape": "square pyramidal", "donors": {"ring N (like atom 2) of CH₂N₅": 1, "H₂O": 4}, "free_energy_kJ_per_mol": 0}, {"form": "[Pb(CH₂N₅)(H₂O)₅]⁺", "spin": "singlet", "shape": "pentagonal pyramidal", "donors": {"ring N (like atom 2) of CH₂N₅": 1, "H₂O": 5}, "free_energy_kJ_per_mol": 8}]}, "its_clusters_with_outer_waters": [{"hydrogen_bonds_given_to_the_outer_waters": 6, "hydrogen_bonds_taken_from_them": 6, "ωB97M-V_charge_on_them_e": 0.12, "B3LYP-D4_bonds_to_the_centre_Å": {"ring N (like atom 2) of CH₂N₅": [2.503], "H₂O": [2.542, 2.625, 2.638, 2.645]}, "ωB97M-V_chemical_potential_less_that_with_no_outer_waters_kJ_per_mol": 6.2}]}, {"species": "CH₂N₅⁻", "spin": "singlet", "most_positive_proton": {"on": "N", "ωB97M-V_charge_e": 0.323, "B3LYP-D4_bond_length_Å": 1.018}, "ωB97M-V_most_negative_donor's_charge_e": -0.46, "ωB97M-V_levels_eV": {"highest filled": -8.246, "lowest empty": 1.527}, "ωB97M-V_dipole_D": 6.86, "ωB97M-V_SMD_solvation_energy_kJ_per_mol": -283.6, "B3LYP-D4_zero_point_energy_kJ_per_mol": 131.9, "symmetry_number": 1, "searched": {"relaxations by the learned potential": 176, "constitutions ranked by DFT": 1, "forms that DFT began to relax": 3}, "its_clusters_with_outer_waters": [{"hydrogen_bonds_given_to_the_outer_waters": 1, "hydrogen_bonds_taken_from_them": 5, "ωB97M-V_charge_on_them_e": -0.41, "ωB97M-V_chemical_potential_less_that_with_no_outer_waters_kJ_per_mol": 4.0}, {"hydrogen_bonds_given_to_the_outer_waters": 1, "hydrogen_bonds_taken_from_them": 6, "ωB97M-V_charge_on_them_e": -0.39, "ωB97M-V_chemical_potential_less_that_with_no_outer_waters_kJ_per_mol": 0.6}, {"hydrogen_bonds_given_to_the_outer_waters": 2, "hydrogen_bonds_taken_from_them": 6, "ωB97M-V_charge_on_them_e": -0.38, "ωB97M-V_chemical_potential_less_that_with_no_outer_waters_kJ_per_mol": 3.7}]}, {"species": "[Pb(CH₂N₅)₂(H₂O)₃]", "spin": "singlet", "coordination_number": 5, "shape": "irregular, and nearest to square pyramidal", "bonds_to_the_centre": [{"donor": "ring N (like atom 1) of CH₂N₅", "B3LYP-D4_lengths_Å": [2.456, 2.538], "ωB97M-V_bond_orders": [0.41, 0.35]}, {"donor": "H₂O", "B3LYP-D4_lengths_Å": [2.611, 2.7, 2.868], "ωB97M-V_bond_orders": [0.21, 0.19, 0.13]}], "ωB97M-V_charges_e": {"Pb": 1.23, "CH₂N₅, on average": -0.65, "H₂O, on average": 0.03}, "most_positive_proton": {"on": "O", "ωB97M-V_charge_e": 0.418, "B3LYP-D4_bond_length_Å": 0.97}, "ωB97M-V_levels_eV": {"highest filled": -8.968, "lowest empty": 0.641}, "ωB97M-V_dipole_D": 23.89, "ωB97M-V_SMD_solvation_energy_kJ_per_mol": -227.4, "B3LYP-D4_zero_point_energy_kJ_per_mol": 472.8, "symmetry_number": 1, "searched": {"relaxations by the learned potential": 308, "constitutions ranked by DFT": 32, "forms that DFT began to relax": 9}, "other_forms": [{"form": "[Pb(CH₂N₅)₂(H₂O)₂]", "spin": "singlet", "shape": "seesaw", "donors": {"ring N (like atom 1) of CH₂N₅": 2, "H₂O": 2}}, {"form": "[Pb(CH₂N₅)(CH₃N₅)(OH)]", "spin": "singlet", "shape": "trigonal pyramidal", "donors": {"ring N (like atom 1) of CH₃N₅": 1, "ring N (like atom 1) of CH₂N₅": 1, "OH": 1}, "the_ligands'_movable_protons_are_on": {"ring N (like atom 1)": 1}}], "B3LYP-D4_harmonic_wavenumbers_cm⁻¹": "17 24 55 61 78 93 101 114 120 130 134 146 160 165 178 192 212 235 241 300 316 321 377 401 427 441 444 504 546 654 669 680 727 734 750 754 786 798 823 854 885 1053 1059 1120 1124 1126 1138 1156 1162 1192 1193 1308 1330 1468 1482 1541 1545 1592 1594 1608 1616 1628 3257 3406 3428 3451 3497 3525 3586 3607 3796 3814", "B3LYP-D4_atoms_Å": "Pb 0.000 0.000 0.000; N -2.754 2.395 -1.458; C -2.960 2.037 -0.127; N -2.067 1.347 0.596; N -2.639 1.178 1.799; N -3.822 1.717 1.791; N -4.061 2.275 0.591; H -3.579 2.838 -1.865; H -1.950 3.017 -1.574; N -1.629 -2.777 -2.084; C -1.769 -2.936 -0.722; N -1.386 -2.019 0.182; N -1.596 -2.592 1.386; N -2.080 -3.781 1.210; N -2.209 -4.039 -0.107; H -1.789 -1.818 -2.404; H -2.130 -3.472 -2.634; O -1.321 0.149 -2.248; O -0.512 -0.387 2.623; O 1.143 -1.946 -1.771; H -1.928 0.932 -2.166; H -0.705 0.370 -2.964; H -1.317 0.185 2.659; H -0.887 -1.295 2.512; H 1.519 -1.499 -2.545; H 0.331 -2.385 -2.107", "forms_compared_with_outer_waters": {"about": "Each is from its own search, and as DFT left it. Their free energies are by ωB97M-V and the learned potential's vibrations, and are unsure by about 10 kJ/mol. ", "forms": [{"form": "[Pb(CH₂N₅)₂(H₂O)₃]", "spin": "singlet", "shape": "square pyramidal", "donors": {"ring N (like atom 1) of CH₂N₅": 2, "H₂O": 3}, "free_energy_kJ_per_mol": 0}, {"form": "[Pb(CH₂N₅)₂(H₂O)₂]", "spin": "singlet", "shape": "seesaw", "donors": {"ring N (like atom 1) of CH₂N₅": 2, "H₂O": 2}, "free_energy_kJ_per_mol": 3}]}, "its_clusters_with_outer_waters": [{"hydrogen_bonds_given_to_the_outer_waters": 3, "hydrogen_bonds_taken_from_them": 7, "ωB97M-V_charge_on_them_e": -0.15, "B3LYP-D4_bonds_to_the_centre_Å": {"ring N (like atom 1) of CH₂N₅": [2.506, 2.53], "H₂O": [2.607, 2.714, 2.829]}, "ωB97M-V_chemical_potential_less_that_with_no_outer_waters_kJ_per_mol": -1.9}], "the_first_cluster's_B3LYP-D4_atoms_Å": "Pb 0.000 0.000 0.000; N -2.246 2.820 -1.104; C -2.812 2.122 -0.050; N -2.227 1.069 0.543; N -3.092 0.666 1.488; N -4.145 1.433 1.448; N -4.012 2.360 0.493; H -2.813 3.613 -1.398; H -1.285 3.108 -0.892; N -1.811 -2.410 -2.449; C -1.990 -2.732 -1.126; N -1.477 -2.022 -0.109; N -1.795 -2.695 1.004; N -2.462 -3.757 0.682; N -2.613 -3.820 -0.652; H -1.786 -1.402 -2.629; H -2.408 -2.922 -3.093; O -1.139 0.487 -2.293; O -0.173 -1.058 2.493; O 1.104 -1.828 -2.072; H -1.589 1.357 -2.184; H -0.345 0.642 -2.860; H -0.601 -0.430 3.121; H -0.845 -1.750 2.282; H 1.478 -2.439 -1.388; H 0.275 -2.242 -2.379; O 1.293 0.462 -3.562; H 1.914 1.112 -3.199; H 1.428 -0.352 -3.023; O -4.016 -5.807 -2.001; H -3.495 -5.111 -1.517; H -3.350 -6.437 -2.314; O -1.581 0.868 3.838; H -2.202 0.728 4.591; H -2.173 0.746 3.059; O -0.438 3.202 2.929; H -1.100 3.907 2.988; H -0.870 2.410 3.331; O 2.018 -3.445 -0.093; H 2.860 -3.886 -0.277; H 2.178 -2.913 0.728; O -5.683 1.589 3.821; H -6.213 0.762 3.787; H -5.188 1.572 2.965; O -4.077 -1.619 3.350; H -3.617 -1.149 2.630; H -3.914 -2.585 3.223; O -6.753 -1.001 3.526; H -7.083 -1.424 4.332; H -5.812 -1.295 3.449; O -3.772 0.256 5.426; H -3.832 -0.550 4.868; H -4.417 0.855 4.983; O 0.353 2.786 0.342; H 0.083 2.955 1.281; H 1.285 3.043 0.291; O -3.814 -4.352 3.013; H -3.328 -4.329 2.148; H -3.200 -4.767 3.638; O 2.387 -1.916 2.149; H 2.681 -2.444 2.906; H 1.481 -1.602 2.388"}], "run_times": ["a search by a learned potential (OrbMol-v2, with a cheap continuum), with single points by B3LYP-D4 in C-PCM water in PySCF (27 atoms): 431 s on 16 vCPUs (AMD EPYC).", "relaxation of the likeliest forms by B3LYP-D4 in C-PCM water, in PySCF, 3 runs (18 to 24 atoms): 85 to 702 s each on 8 vCPUs (AMD EPYC, Intel Xeon).", "a search by a learned potential (OrbMol-v2, with a cheap continuum), with single points and forces by B3LYP-D4 in C-PCM water in PySCF, 3 runs (24 to 32 atoms): 289 to 1,306 s each on 16 vCPUs (AMD EPYC, Intel Xeon).", "a search by a learned potential (OrbMol-v2, with a cheap continuum), with single points by B3LYP-D4 in C-PCM water in PySCF, 2 runs (3 to 8 atoms): 18 to 96 s each on 8 vCPUs (AMD EPYC).", "relaxation of the likeliest forms by B3LYP-D4 in C-PCM water, in PySCF, 2 runs (3 to 8 atoms): 17 to 67 s each on 4 vCPUs (AMD EPYC).", "vibrations by B3LYP-D4 in C-PCM water, in PySCF, 2 runs (3 to 8 atoms): 5 to 66 s each on 4 vCPUs (AMD EPYC).", "def2-TZVPD single points in PySCF, in four functionals in SMD water, and in ωB97M-V also in C-PCM and a vacuum, 11 runs (3 to 24 atoms): 11 to 1,535 s each on 4 vCPUs (AMD EPYC, Intel Xeon).", "vibrations by B3LYP-D4 in C-PCM water, in PySCF, 6 runs (15 to 26 atoms): 162 to 1,326 s each on 16 vCPUs (AMD EPYC, Intel Xeon).", "a search for forms with more bound waters by a learned potential (OrbMol-v2, with a cheap continuum), with single points by B3LYP-D4 in C-PCM water in PySCF, 2 runs (27 to 32 atoms): 120 to 335 s each on 8 vCPUs (AMD EPYC, Intel Xeon).", "a search of outer waters by a learned potential (OrbMol-v2, with a cheap continuum), 8 runs (44 to 68 atoms): 732 to 1,618 s each on 32 vCPUs (AMD EPYC, Intel Xeon).", "relaxation with outer waters by B3LYP-D4 in C-PCM water, in PySCF, 5 runs (44 to 60 atoms): 413 to 1,155 s each on 16 vCPUs (AMD EPYC, Intel Xeon).", "def2-TZVPD single points in PySCF, in three functionals in SMD water, 4 runs (57 to 62 atoms): 928 to 1,843 s each on 32 vCPUs (AMD EPYC, Intel Xeon).", "vibrations with outer waters by B3LYP-D4 in C-PCM water, in PySCF, 10 runs (44 to 62 atoms): 1,327 to 4,179 s each on 32 vCPUs (AMD EPYC, Intel Xeon).", "def2-TZVPD single points in PySCF, in three functionals in SMD water, 3 runs (44 atoms): 691 to 751 s each on 16 vCPUs (Intel Xeon).", "relaxation of the likeliest forms by B3LYP-D4 in C-PCM water, in PySCF (29 atoms): 738 s on 16 vCPUs (Intel Xeon).", "def2-TZVPD single points in PySCF, in four functionals in SMD water, and in ωB97M-V also in C-PCM and a vacuum, 2 runs (23 to 26 atoms): 609 to 960 s each on 8 vCPUs (AMD EPYC, Intel Xeon).", "relaxation with outer waters by B3LYP-D4 in C-PCM water, in PySCF, 3 runs (59 to 68 atoms): 1,085 to 2,019 s each on 32 vCPUs (AMD EPYC, Intel Xeon).", "def2-TZVPD single points in PySCF, in three functionals in SMD water (68 atoms): 1,366 s on 60 vCPUs (Intel Xeon)."]}